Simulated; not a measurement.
{"formula": "Hg2CdTe2S", "space_group": "Cmc2_1", "property": "lattice thermal conductivity", "of": {"temperature_K": 600}, "method": {"name": "the phonons' Boltzmann equation with three-phonon, four-phonon and isotope scattering, and wave-like tunnelling between branches, on forces from r²SCAN+rVV10", "program": "The DFT code, phono3py 4.13 and FourPhonon 1.3, with our own scripts for the force constants", "known_error": "In our tests near 300 K, some in PBEsol, crystals that were too anharmonic for this method or had imaginary modes came out at 0.3 to 4 times the measured value."}, "notes": ["Hg and Cd are ordered here on sites with like surroundings, over which a real sample may mix them at random. The conductivity is the ordered model's. Scattering by disorder is left out, so the disordered alloy's may be several times lower, above all where it mixes unlike masses.", "Wavevectors q are in the reciprocal axes of the conventional cell.", "The values leave out spin–orbit coupling.", "The remaining notes are on the crystal's structure and ground state.", "The ground state's two gaps alone don't show whether spin–orbit coupling has inverted the bands.", "With spin–orbit coupling a gap in r²SCAN+rVV10 is usually too narrow, unless the bands are inverted, so it needn't be nearer the real one than the gap without."], "caution": "Some of these results are doubtful; see the notes after them.", "structure": {"cell": {"a": 13.361, "b": 7.68, "c": 7.307}, "sites": [["Hg", "8b", 0.1575, 0.1805, 0], ["Cd", "4a", 0, 0.3595, 0.4562], ["Te", "8b", 0.1608, 0.1709, 0.6125], ["S", "4a", 0, 0.3436, 0.1097]], "relaxed_in": "r²SCAN+rVV10", "starting_structure": "a calculated one from the Alexandria database"}, "values": {"conductivity_W_per_m_K": null}, "ground_state": {"method": "r²SCAN+rVV10", "program": "dft", "energy_above_hull_meV_per_atom": 56, "magnetic_order": "none"}, "notes_on_the_results": {"notes": ["The conductivity isn't settled, since in displacements as large as thermal motion's at 600 K the cubic forces are 36.9% of the harmonic ones, and we trust force constants of the lattice at rest only up to 30%. The fitted force constants give no imaginary phonon.", "Its phonons' widths are on average 21.1% of their frequencies, counting none as over 100%, where we trust this perturbation theory only up to 8%. Without four-phonon scattering, whose calculated rates are unsure once they are so high, the mean width would be 7.5%. The solution itself came to 0.27 W/(m K), as a mean over directions. That and the figures below may be far off, and count as no values. In our tests, crystals that were too anharmonic mostly came out at 0.4 to 0.9 times their measured conductivities, but CuI at 4 times. The force constants were fitted to the forces in 118 randomly displaced supercells, without the long-range forces of Born charges, for which the crystal's gap in r²SCAN+rVV10 is too narrow.", "By direction, the solution came to 0.25 W/(m K) along a, 0.26 along b and 0.29 along c.", "The heat capacity is 1.31 MJ/(m³ K). In displacements as large as classical thermal motion's, the cubic forces are 37% of the harmonic ones. The strongest bonds set that figure, which says little of a loosely held atom. Over all the modes, most of which carry little heat, the phonons' widths are on average 21.1% of their frequencies, and would be 7.5% without four-phonon scattering. Four-phonon collisions make 50% of the scattering of those that carry the heat.", "Half of the heat is carried by phonons below 26 cm⁻¹, and nine tenths below 77, in a spectrum that reaches 276 and whose widest gap runs from 151 to 235. Half is carried by free paths of over 2.5 nm, in modes that hold 1.00% of the heat capacity. Half is carried by phonons that are faster than 1.2 km/s, and half by those that live longer than 1.4 ps. These medians follow whichever modes still carry the heat, so more scattering can raise them.", "By frequency, in steps of 10 cm⁻¹ from zero, the shares of the heat are 26, 19, 7, 5, 5, 8, 12, 11 and 4%, with 3% above 90. By branch, counted from the lowest at each wavevector, the first 6 carry 22, 22, 1, 1, 1 and 2%, and the other 30 together 50%.", "These are the 8 modes with the largest shares of the heat on this mesh of 810 wavevectors, each with its number of equivalent wavevectors, its frequency, speed and lifetime, and their joint share: branch 2 at q = (0, 0, 1/9), ×2, 6 cm⁻¹, 1.1 km/s, 74 ps, 4.0%; branch 1 at q = (0, 1/9, 0), ×2, 6 cm⁻¹, 1.2 km/s, 64 ps, 3.4%; branch 2 at q = (1/5, 0, 0), ×2, 7 cm⁻¹, 1.3 km/s, 50 ps, 3.4%; branch 1 at q = (0, 0, 1/9), ×2, 6 cm⁻¹, 1.1 km/s, 52 ps, 2.6%; branch 1 at q = (0, 1/9, 1/9), ×4, 8 cm⁻¹, 1.1 km/s, 29 ps, 2.6%; branch 2 at q = (0, 1/9, 0), ×2, 6 cm⁻¹, 1.2 km/s, 44 ps, 2.5%; branch 1 at q = (1/5, 1/9, 0), ×4, 8 cm⁻¹, 1.2 km/s, 23 ps, 2.2%; branch 2 at q = (0, 1/9, 1/9), ×4, 11 cm⁻¹, 1.4 km/s, 15 ps, 2.0%. The modes nearest Γ also stand for the longer waves that the mesh misses, so their shares, and those of the lowest frequencies, depend on the mesh. The four-phonon rates are sampled at random, so the lifetime and share of a mode that is scattered mostly that way can be far off.", "It would be 98% higher without four-phonon scattering, the same with one isotope of each element, and the same by relaxation times, which treat every collision as resisting the flow. Tunnelling between modes gives 52% of it, or 0.14 W/(m K), which is left out of the shares of the heat above. Our own correction for the longest sound waves, which phono3py's mesh samples poorly, gives 6% of the conductivity. In grains of 100 nm, whose walls scatter every phonon, it is 0.25 W/(m K), or 93% as much. That includes 0.14 W/(m K) of tunnelling, which was calculated again with the walls' scattering added to the modes' widths. Of the heat in those grains, tunnelling aside, half is carried below 37 cm⁻¹ and nine tenths below 78, and the lowest three branches carry 38%. With tunnelling, the conductivity within such a grain is 0.23 W/(m K) along a, 0.25 along b and 0.27 along c. Tunnelling isn't calculated again for the mean values without four-phonon scattering and with one isotope of each element, but is held at 0.14 W/(m K).", "By the fitted force constants, the lowest optical mode at Γ is 17 cm⁻¹, moving the atoms mostly along b, with 73% of its kinetic energy on Hg and 24% on Te; and the lowest mode of the waves that double the cell, at the zone-boundary point q = (1, 0, 0), is 14 cm⁻¹, with 77% of its kinetic energy on Hg and 21% on Te. Under 40 cm⁻¹ the fit can be off by tens of cm⁻¹, and can hide a weak instability. A mode can be low because its atoms are heavy, so these shares needn't show which atom is held most loosely.", "At 600 K its phonons are strongly damped. Heat then also shifts their frequencies, which is left out, and can change the value by a third or more.", "A separate calculation of its harmonic spectrum, by frozen waves, found no imaginary mode at its own wavevectors.", "The remaining notes are on the crystal's structure and ground state.", "In r²SCAN+rVV10, a gap as narrow as this crystal's is often half the real one, or less."]}, "run_times": {"this_property": ["Drawing of randomly displaced supercells: 1 s on 4 vCPUs (Intel Xeon).", "r²SCAN+rVV10 single point, 122 runs: from 23 s (36 atoms, 24 k-points) to 3.1 min (60 atoms, 36 k-points) on 16 vCPUs (AMD EPYC), summing to 1.9 h.", "phono3py and FourPhonon, phonon Boltzmann transport with three-phonon scattering and randomly sampled four-phonon processes, after a fit of force constants to given forces (12 atoms, 810 three-phonon q-points): 5.4 min on 16 vCPUs (AMD EPYC).", "Together these used 32 vCPU-hours."]}}